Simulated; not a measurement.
{"material": "amorphous Hf₇₀Al₃₀ oxide", "family": "amorphous high-κ oxides", "design": {"base": "Hf", "second": "Al", "second_percent": 30, "third": null, "third_percent": 0, "fourth": null, "fourth_percent": 0, "nitrogen": 0}, "nominal_atomic_percent": {"Al": 10.53, "Hf": 24.56, "O": 64.91}, "method": "One cell of this glass, which learned potentials quenched from the melt and DFT then relaxed. One cell's values scatter about the glass's. Springs kept the hot anions from pairing. So fast a quench leaves more disorder than a real glass has, and the composition may really crystallise or unmix. VASP then calculated the cells in r²SCAN+rVV10 at one k-point, without spin. A cell counts as relaxed if no force is over 0.15 eV/Å. A learned potential proposes how the ions follow a strain or a field, and directions in which it slides are pinned. That can leave one cell's modulus a fifth too high. The moduli are Voigt's averages, an upper bound. Neighbours are counted within 1.32 times the cation's usual distance to its three nearest anions, and their means are over the cations. The mean bond length averages each kind of bond's median. The formation energy is from the elements' crystals and molecules, whose runs had their own cutoff and k-meshes, with no correction. The electrons' responses are plain r²SCAN's. The spectrum is of independent electrons on a finer mesh, with the empty bands raised by HSE06's shift. Tauc's line is fitted where α is 30,000 to 200,000 per cm, and no gap is given where it ends well below the cells' lowest transitions. The index is at 633 nm, from ε∞ in a finite field, with that spectrum's dispersion.", "check_against_measurements": {"summary": "Against measurements on dense films and bulk glasses of oxides and oxynitrides, this method's mean error, and its root-mean-square error in a change, were: density 1% low and 5% (45 cases); Young's modulus 18% low and 21% (29 cases); index 1% high and 3% (34 cases); dielectric constant κ 3% low and 37% (76 cases); Tauc gap 13% low and 23% (31 cases, and 1 with no value). Over amorphous materials of all sorts, they were 1% high and 2% for 50 bond lengths, and 1% high and 13% for 53 coordination numbers. No formation energy or thermal conductivity was compared.", "properties": {"density": {"bar": "met", "least_change_taken_as_resolved": "12%"}, "Young's modulus": {"bar": "missed, with an error in a change of 21% (23% among films), against a bar of 11% and 64% for predicting no change", "least_change_taken_as_resolved": "26%"}, "refractive index": {"bar": "missed, with an error in a change of 4.1% among films, against a bar of 3.5% and 19% for predicting no change", "least_change_taken_as_resolved": "7%"}, "dielectric constant κ": {"bar": "missed, with an error in a change of 37% (45% among films), against a bar of 15% and 90% for predicting no change", "least_change_taken_as_resolved": "57%"}, "Tauc gap": {"bar": "missed, with an error in a change of 23%, against a bar of 9% and 39% for predicting no change", "least_change_taken_as_resolved": "26%"}, "mean bond length": {"bar": "missed, with an error in a change of 2.7% among films, against a bar of 2% and 22% for predicting no change", "least_change_taken_as_resolved": "4%"}, "mean coordination number": {"bar": "missed, with an error in a change of 13% (15% among films), against a bar of 10% and 69% for predicting no change", "least_change_taken_as_resolved": "17%"}}}, "atoms_in_the_cell": {"Al": 12, "Hf": 24, "O": 66}, "density_g_per_cm3": 7.612, "mean_coordination": 5.694, "mean_bond_length_angstrom": 2.019, "formation_energy_ev_per_atom": -3.55, "failures": ["It gave no elastic constants. They came out unstable, which this method's noise can cause."], "structure_from_the_learned_potential": {"cubic_cell_side_angstrom": 10.769, "positions_angstrom": {"Al": [[4.075, 2.865, 7.734], [1.868, 4.767, 8.348], [0.316, 4.057, 3.251], [6.768, 3.751, 6.998], [10.667, 7.765, 5.768], [9.361, 0.216, 8.877], [2.536, 5.865, 5.936], [2.374, 9.612, 2.853], [1.477, 1.581, 8.876], [3.494, 4.958, 3.27], [2.134, 2.902, 5.24], [10.414, 5.2, 6.176]], "Hf": [[9.329, 3.689, 8.755], [8.371, 9.347, 3.931], [10.763, 0.333, 5.341], [1.664, 9.486, 8.332], [9.271, 5.692, 0.746], [1.997, 6.845, 0.631], [10.361, 7.169, 8.928], [3.272, 10.661, 5.631], [4.007, 4.512, 0.037], [7.215, 8.567, 9.681], [0.782, 3.481, 0.387], [7.341, 7.239, 6.678], [6.967, 7.47, 2.001], [6.674, 2.27, 10.128], [5.534, 2.57, 4.612], [5.849, 0.004, 1.803], [7.375, 0.298, 6.543], [4.784, 10.729, 8.617], [5.023, 7.698, 4.329], [8.496, 1.794, 2.848], [2.826, 0.831, 0.653], [4.419, 7.401, 8.364], [10.192, 9.374, 1.157], [8.085, 5.192, 4.286]], "O": [[0.57, 2.178, 5.315], [10.029, 4.733, 4.436], [0.379, 0.21, 8.766], [5.186, 6.843, 2.52], [0.966, 6.43, 5.424], [2.938, 2.88, 0.824], [5.185, 0.137, 6.54], [2.802, 1.644, 7.612], [5.324, 1.949, 8.615], [6.744, 9.253, 0.807], [7.706, 7.017, 0.174], [9.267, 6.654, 5.948], [3.849, 6.529, 10.205], [7.075, 5.235, 6.092], [5.171, 8.965, 9.495], [6.378, 6.971, 8.502], [0.712, 3.209, 8.848], [3.526, 9.254, 7.557], [3.792, 10.53, 2.095], [5.294, 7.523, 6.333], [1.558, 8.003, 9.655], [2.919, 6.288, 7.591], [0.347, 5.628, 7.825], [9.363, 3.937, 6.836], [0.312, 8.314, 7.377], [1.489, 10.404, 6.502], [8.691, 1.775, 9.372], [1.253, 10.251, 1.413], [9.191, 5.62, 9.451], [9.238, 9.689, 10.173], [8.615, 7.994, 8.233], [7.207, 7.119, 4.289], [3.645, 9.158, 4.348], [4.837, 3.899, 3.43], [5.028, 3.618, 6.489], [7.533, 3.324, 3.828], [10.308, 2.639, 2.515], [7.032, 10.492, 8.535], [8.696, 0.57, 4.618], [3.554, 1.827, 4.973], [7.528, 9.169, 5.829], [7.261, 3.737, 8.669], [9.014, 8.136, 2.399], [1.65, 10.696, 4.083], [10.539, 7.298, 0.337], [2.067, 7.987, 2.205], [9.327, 0.255, 7.077], [10.233, 9.084, 4.75], [7.995, 5.573, 2.292], [7.059, 2.223, 6.145], [2.164, 4.176, 6.483], [7.319, 1.499, 1.204], [3.62, 6.153, 4.593], [5.05, 0.813, 0.045], [6.199, 1.035, 3.519], [3.443, 3.985, 8.915], [1.063, 1.579, 10.687], [5.803, 3.817, 0.186], [9.577, 3.748, 0.163], [6.37, 9.188, 3.229], [3.093, 5.404, 1.64], [0.339, 5.097, 1.788], [2.854, 0.063, 9.57], [9.134, 10.613, 2.328], [2.011, 3.988, 3.8], [1.553, 5.122, 10.196]]}}, "structure_relaxed_by_dft": {"cubic_cell_side_angstrom": 10.73, "positions_angstrom": {"Al": [[4.071, 2.864, 7.699], [1.865, 4.745, 8.316], [0.333, 4.055, 3.219], [6.776, 3.748, 6.97], [10.635, 7.732, 5.723], [9.309, 0.198, 8.846], [2.538, 5.834, 5.923], [2.356, 9.579, 2.866], [1.486, 1.549, 8.852], [3.506, 4.966, 3.252], [2.134, 2.895, 5.193], [10.37, 5.17, 6.129]], "Hf": [[9.318, 3.685, 8.701], [8.337, 9.315, 3.905], [10.703, 0.351, 5.33], [1.646, 9.448, 8.305], [9.219, 5.66, 0.739], [1.958, 6.806, 0.645], [10.33, 7.134, 8.894], [3.243, 10.625, 5.631], [4.01, 4.512, 0.042], [7.187, 8.535, 9.647], [0.785, 3.46, 0.378], [7.308, 7.217, 6.657], [6.927, 7.425, 1.99], [6.676, 2.267, 10.089], [5.526, 2.564, 4.596], [5.831, 10.727, 1.796], [7.338, 0.295, 6.512], [4.749, 10.717, 8.598], [5.009, 7.681, 4.319], [8.467, 1.789, 2.832], [2.817, 0.834, 0.675], [4.399, 7.393, 8.334], [10.173, 9.316, 1.163], [8.059, 5.177, 4.28]], "O": [[0.565, 2.197, 5.309], [10.003, 4.722, 4.393], [0.364, 0.197, 8.756], [5.141, 6.804, 2.516], [0.969, 6.388, 5.399], [2.92, 2.888, 0.824], [5.175, 0.142, 6.511], [2.844, 1.586, 7.613], [5.328, 1.957, 8.574], [6.718, 9.21, 0.807], [7.669, 6.976, 0.164], [9.227, 6.629, 5.899], [3.835, 6.509, 10.172], [7.02, 5.237, 6.063], [5.146, 8.945, 9.461], [6.351, 6.941, 8.482], [0.728, 3.177, 8.803], [3.504, 9.238, 7.52], [3.787, 10.47, 2.099], [5.262, 7.51, 6.325], [1.546, 7.965, 9.625], [2.887, 6.268, 7.579], [0.32, 5.559, 7.783], [9.261, 3.936, 6.768], [0.325, 8.253, 7.336], [1.458, 10.383, 6.494], [8.673, 1.77, 9.329], [1.253, 10.241, 1.429], [9.155, 5.598, 9.409], [9.208, 9.634, 10.143], [8.59, 7.961, 8.197], [7.163, 7.095, 4.268], [3.604, 9.113, 4.345], [4.838, 3.898, 3.409], [5.026, 3.615, 6.46], [7.514, 3.311, 3.818], [10.29, 2.632, 2.494], [7.031, 10.464, 8.518], [8.659, 0.575, 4.599], [3.547, 1.824, 4.952], [7.498, 9.132, 5.803], [7.252, 3.737, 8.644], [8.974, 8.09, 2.39], [1.645, 10.685, 4.08], [10.484, 7.272, 0.336], [1.968, 7.968, 2.217], [9.298, 0.239, 7.048], [10.199, 9.062, 4.724], [7.959, 5.547, 2.291], [7.042, 2.22, 6.12], [2.198, 4.138, 6.466], [7.299, 1.488, 1.197], [3.618, 6.132, 4.591], [5.031, 0.821, 0.041], [6.198, 1.016, 3.517], [3.435, 3.965, 8.893], [1.063, 1.561, 10.65], [5.806, 3.817, 0.191], [9.53, 3.72, 0.155], [6.328, 9.147, 3.221], [3.068, 5.392, 1.632], [0.348, 5.096, 1.758], [2.833, 0.04, 9.561], [9.102, 10.568, 2.312], [2.023, 3.982, 3.768], [1.519, 5.121, 10.134]]}}, "run_times": ["melt and quench on the learned potential PET-MAD-S 1.6 (with VASP's single points, to correct its pressure), 6 runs (97 to 102 atoms): 4,516 to 12,273 s each on 4 vCPUs (AMD EPYC).", "r²SCAN+rVV10 relaxation in VASP, 6 runs (97 to 102 atoms): 303 to 548 s each on 16 vCPUs (AMD EPYC).", "r²SCAN response to a field in VASP, 4 runs (97 atoms): 1,054 to 1,281 s each on 16 vCPUs (AMD EPYC).", "r²SCAN+rVV10 force constants in VASP, 4 runs (97 atoms): 450 to 812 s each on 16 vCPUs (AMD EPYC, Intel Xeon).", "r²SCAN+rVV10 elastic constants in VASP, 5 runs (97 to 100 atoms): 840 to 1,615 s each on 16 vCPUs (AMD EPYC, Intel Xeon).", "HSE06 levels in VASP, 4 runs (97 atoms): 152 to 215 s each on 16 vCPUs (AMD EPYC, Intel Xeon).", "r²SCAN optical spectrum in VASP, 4 runs (97 atoms): 481 to 1,071 s each on 16 vCPUs (AMD EPYC, Intel Xeon).", "r²SCAN+rVV10 elastic constants in VASP, with no result: 1,094 s on 16 vCPUs (AMD EPYC)."]}